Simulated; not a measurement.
{"formula": "NiPd3Zn12", "space_group": "P4/mmm", "property": "Bader charges", "method": {"name": "r²SCAN, with Bader's analysis of the density", "program": "our DFT code", "known_error": "In our tests on over 100 crystals, our DFT code's and VASP's mean charges of an element differed by 0.01 e in the median, and by about 0.3 e at most, in perchlorates, where our DFT code's match a calculation with all the electrons."}, "notes": ["Sites are numbered by element in the order of the structure's list, and are given only where an element's atoms differ by 0.05 e or more.", "A Bader charge is not an oxidation state: in a salt it's usually smaller, and in an alloy it also counts how the atoms share the space.", "Our own script averages the atoms' charges, and gives any maximum of the density on a bond between two like atoms of a non-metal or metalloid to those atoms.", "Electrons between the atoms, as in an electride, count as an atom's unless the density has a maximum there."], "structure": {"cell": {"a": 3.794, "c": 15.053}, "sites": [["Ni", "1a", 0, 0, 0], ["Pd", "1b", 0, 0, 0.5], ["Pd", "2g", 0, 0, 0.2447], ["Zn", "1c", 0.5, 0.5, 0], ["Zn", "1d", 0.5, 0.5, 0.5], ["Zn", "2h", 0.5, 0.5, 0.2455], ["Zn", "4i", 0, 0.5, 0.1169], ["Zn", "4i", 0, 0.5, 0.3724]], "relaxed_in": "r²SCAN", "starting_structure": "a calculated one from the Alexandria database"}, "values": {"mean_charges_e": {"Ni": -0.29, "Pd": -0.64, "Zn": 0.19}, "charges_of_unlike_sites_e": {"Zn1": 0.07, "Zn2": 0.22, "Zn3": 0.23, "Zn4": 0.16, "Zn5": 0.21}, "mean_basin_volumes_Å3": {"Ni": 13.1, "Pd": 17.5, "Zn": 12.6}}, "ground_state": {"method": "r²SCAN", "program": "our DFT code", "energy_above_hull_meV_per_atom": 28, "magnetic_order": "none"}, "run_times": {"this_property": ["Our DFT code, r²SCAN single point with Bader charges (16 atoms, 972 k-points): 23 s on 16 vCPUs (AMD EPYC)."]}}